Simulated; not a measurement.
{"title": "Br₂ breaking the Si–Si chain bond of (*Si)(*SiH)₂SiH, on Si(110), with one H on each top Si atom", "sort": "cleavage of a chain bond", "process": "chemical etching, by neutral molecules or atoms in a vacuum, with no ions, light or solvent", "equation": "(*Si)(*SiH)₂SiH + Br₂(g) → (*Si)(*SiH)SiHBr + *SiHBr", "notation": "A star marks an atom that is bound to the rest of the solid, a dot a dangling bond, and (g) one molecule or atom in the gas.", "surface": "Si(110), with one H on each top Si atom.", "molecules": ["Br₂, bromine"], "series": [{"series": "A molecule breaks one of a surface atom's bonds (the proton's relay: none; the surface: Si(110), with one H on each top Si atom; the site: 1; the bond: to *SiH (a chain bond); the atom's end groups: H; the atom's bonds to the solid: 3)", "what_changes": "the etchant", "here": "Br₂"}, {"series": "A molecule breaks one of a surface atom's bonds (the etchant: Br₂; the proton's relay: none; the surface: Si(110), with one H on each top Si atom; the site: 1; the atom's end groups: H; the atom's bonds to the solid: 3; the kind of bond: one to the solid)", "what_changes": "the bond", "here": "to *SiH (a chain bond)"}, {"series": "A molecule breaks one of a surface atom's bonds (the etchant: Br₂; the proton's relay: none; the surface: Si(110), with one H on each top Si atom; the site: 1; the bond: to *SiH (a chain bond); the atom's bonds to the solid: 3)", "what_changes": "the atom's end groups", "here": "H"}, {"series": "A molecule breaks one of a surface atom's bonds (the etchant: Br₂; the proton's relay: none; the atom's end groups: H; the atom's bonds to the solid: 3; the kind of bond: one to the solid)", "what_changes": "the surface and its site, and where an atom has unlike bonds the one that breaks", "here": "Si(110), with one H on each top Si atom; site 1; (*Si)(*SiH)₂SiH; bond to *SiH (a chain bond)"}], "method": {"slab": "The slab was cut from the bulk crystal, with 5 atomic layers and an H-capped back. The lowest layer and its H are held. For this record DFT relaxed all but the 24 held atoms of the slab's 84 (Si₆₀H₂₄), in a periodic cell of 11.53 by 10.87 Å at 90° (1.25 nm²) that is 27.5 Å high. The cell's sides and the held atoms' places were set beforehand, with our DFT code, another plane-wave PAW code.", "dft": "Plane-wave PAW DFT in VASP 6.6.1, with a cutoff of 500 eV, a 2×2 mesh of k-points shifted from Γ by 0.5 and 0.5 of a step, Gaussian smearing of 0.01 eV and a dipole correction. Each gas is one molecule in a box, at the same cutoff. The PAW datasets are VASP's Br_GW, H_GW and Si, whose projectors are applied in real space on slabs. Structures were converged on r²SCAN+rVV10's own forces, to 0.03 eV/Å unless a doubt says otherwise, by our optimiser, in which a learned potential only chooses the next point. Each energy is then a single point from a fresh start, with its total moment held at a whole number. Where a closed shell on a slab had orbitals that polarise easily, or a narrow gap, a start with opposed moments was tried too, and a triplet if that won, if the gap was narrow or, in r²SCAN+rVV10, if one atom had filled and empty levels close together. A molecule with a small gap was tried at other total moments. Other methods began from r²SCAN+rVV10's moments, and on a slab kept an open shell's total. The lowest state is given, and that search can miss a lower one. The values in HSE06-D3(BJ), rev-vdW-DF2 and RPBE are such single points on r²SCAN+rVV10's structures, and not those methods' own minima or saddles. RPBE has no dispersion term, so can put a state that dispersion binds, as it does a large adsorbed molecule, far too high. Short launches in RPBE start each run, seed its spins, and print the charges of r²SCAN+rVV10's orbitals, which they then hold still. Their energies and forces, of which VASP can warn, aren't used. HSE06's exact exchange is on VASP's coarser grid (PRECFOCK = Fast), which by an estimate puts about 1% of such cases off by 0.02 to 0.05 eV, or over 10% of a small value.", "search": "Paths were searched with the potential PET-MAD (PET-MAD-S 1.6, learned from r²SCAN without spin), with D3(BJ) added. From 2 choices of reacting atoms it relaxed 96 poses with the bonds half made, tried to climb from 2 of them to saddles, and drove the bonds from 26 other starts, and found 3 paths, repeats included. 4 of the lowest paths were then tried in DFT. A path, or another reaction altogether, may exist. Beside those counts, a second search from 22 new starts, with another learned potential, offered DFT two further paths. Paths that begin after some other reaction were refused. That was so for 4 of the first search's tries, so another reaction may come first. Products with no other broken bond were also sought from every side of the bond. In a further try DFT started again from 2 saddles of earlier searches, with the product at any like bond now counting. Of 2 starts, none gave the step's new bonds with no other change, and 2 took the etchant to another atom or bond.", "zero_point_terms": "They are harmonic, from the vibrations of 12 atoms at and around the reacting bonds, with all the others held. DFT's are from central differences of 0.03 Å, which soften the turning of an X–H, so that a free H₂'s or HF's reads up to about 200i cm⁻¹. "}, "known_errors": ["Where 17 saddles from the same search were set against experiments, mostly for small molecules on silicon and metals, r²SCAN+rVV10's energy from the gas was off by 0.38 eV on average (70% of their mean size), and too low in 16. Against seven measured activation energies of eliminations from silanes, halodisilanes and germanes in the gas, r²SCAN+rVV10 with zero-point terms was off by 0.18 eV on average (8%), and missed our mark on the changes between like reactions (0.28 eV off, or about 100% of their mean size). On those molecules ωB97M-V (7%) and CCSD(T) (5%) met our marks. The highest step of one atom's removal didn't predict the measured activation energies of eight whole etches of Si and SiO₂, and missed our mark. Three of those, all by halogens or their atoms, had a stage for which no path to a stable product was found, and the other five were off by 0.8 eV on average (about 80%). These checks, and any counts of repeated searches, are from calculations in our DFT code, another code. The quickest 26 of 28 steps that were searched afresh in both codes had the same sort of outcome, though in one a search found only a part of the path. Their r²SCAN+rVV10 barriers and other energies differed by a mean 0.018 eV (under 2%), and by at most 0.05 eV but for two reaction energies (0.13 and 0.28 eV), whose searches probably found different products. The other 2 weren't compared.", "In a random 44 steps with a whole barrier, a harder search from another seed moved that by a mean 0.04 eV (3%), and lowered no highest saddle by over 0.05 eV, but in two it found only a barrier 0.3 or 0.5 eV (5 or 48%) higher. Of eight with a partial or stray path, it lowered one by 1.05 eV (75% of those barriers' mean). Of 11 with no barrier, it gave a saddle in one. ", "Energies are electronic ones, extrapolated to no smearing, with no zero-point, thermal or entropy terms and no spin–orbit coupling. They hold for this slab and coverage, and the slab's size wasn't varied for this case."], "doubts": ["In this step both of the molecule's halves form new bonds. A step in which one atom is taken and the rest escapes as a radical wasn't searched, and may be easier."], "reacting_bonds": {"mechanism_searched": "The reacting Si atom gains Br, and the Si atom from which it parts gains Br.", "where_the_product's_search_began": "directly", "bonds_to_form": ["Si49–Br85", "Si58–Br86"], "bonds_to_break": ["Br85–Br86", "Si49–Si58"]}, "outcome": "No path for this step was found, so the barrier is unknown. The search ended thus: “The search hadn't ended after 540 DFT calculations.” The product is the lowest that a separate search with the potential found, relaxed by DFT. That was the first search's, and a lower one was then found.", "values": [{"quantity": "barrier", "definition": "No path was found.", "eV": null}, {"quantity": "adsorption energy", "definition": "The energy of the adsorbed complex less that of the reactants apart. It's negative where the gas binds, before it reacts. Only places near the reacting sites were searched.", "eV": {"r²SCAN+rVV10": -0.3, "HSE06-D3(BJ)": -0.33, "rev-vdW-DF2": -0.34, "RPBE": 0.01}, "agreement": "The slab's 3 methods with dispersion agree on the sign, and span 0.04 eV, or 13% of r²SCAN+rVV10's value.", "zero_point_term_to_add_eV": {"r²SCAN+rVV10": 0.0}}, {"quantity": "reaction energy", "definition": "The energy of the surface after the step less that of the reactants apart. It's negative where the step releases energy.", "eV": {"r²SCAN+rVV10": -1.19, "HSE06-D3(BJ)": -1.36, "rev-vdW-DF2": -1.06, "RPBE": -0.1}, "agreement": "The slab's 3 methods with dispersion agree on the sign, and span 0.30 eV, or 25% of r²SCAN+rVV10's value. RPBE, without dispersion, has the same sign as r²SCAN+rVV10.", "zero_point_term_to_add_eV": {"r²SCAN+rVV10": 0.06}}, {"quantity": "reaction energy to the lowest product found", "definition": "The same equation's energy, to the lowest product of a separate search over sites and conformers, which a learned potential proposed and DFT relaxed. No path to that product was calculated. This case's series take this value. Its route or site: directly. In it Si49 is bonded to H73, Br85, Si56 and Si46; Si58 is bonded to H82, Br86, Si51 and Si40; Br85 is bonded to Si49; Br86 is bonded to Si58.", "eV": {"r²SCAN+rVV10": -1.75, "HSE06-D3(BJ)": -1.91, "rev-vdW-DF2": -1.58, "RPBE": -0.66}, "agreement": "The slab's 3 methods with dispersion agree on the sign, and span 0.33 eV, or 19% of r²SCAN+rVV10's value. RPBE, without dispersion, has the same sign as r²SCAN+rVV10."}], "states": {"about": "All of these are r²SCAN+rVV10's, unless a key names another method. An atom's number is its place in the cell, and a bonded neighbour is any atom within about 1.3 times the sum of the covalent radii, which at a saddle can be a mere contact. Energies count from the surface before the step, with any arriving gas far away. Stiff vibrations are the harmonic ones above 1300 cm⁻¹, of the atoms around the reacting bonds alone. A slab's gap and edges are those of the whole thin slab at its k-points, surface states and underside included, so they aren't the material's own. Those points omit Γ, so they can overstate even the slab's gap, and serve only to compare states. Where a molecule has no bound empty level, its LUMO is a state of its box. The dipole is the whole cell's, and is positive where its positive end is on top. Bader's charges are left out where their basins were doubtful, and on a slab with covalent bonds between like atoms, where their signs can mislead. Hirshfeld's are on another scale, and are usually several times smaller. ", "in_order": [{"state": "the surface before the step", "is": "a minimum", "lengths_Å": {"Si49–Si58": 2.34}, "stiff_vibrations_per_cm": [2145, 2145, 2147, 2151], "bonded_neighbours_Å": {"Si49": "H73 1.49, Si56 2.34, Si58 2.34, Si46 2.35", "Si58": "H82 1.49, Si51 2.34, Si49 2.34, Si40 2.35"}, "hirshfeld_charges_e": {"Si49": 0.07, "Si58": 0.07}, "gap_eV": {"r²SCAN+rVV10": 2.07, "HSE06-D3(BJ)": 2.51}, "band_edges_from_the_vacuum_eV": {"r²SCAN+rVV10": {"highest_filled": -5.31, "lowest_empty": -3.23}, "HSE06-D3(BJ)": {"highest_filled": -5.54, "lowest_empty": -3.03}}, "dipole_e_Å": 0.0}, {"state": "the arriving gas", "is": "a molecule of Br₂", "lengths_Å": {"Br85–Br86": 2.29}, "bonded_neighbours_Å": {"Br85": "Br86 2.29", "Br86": "Br85 2.29"}, "hirshfeld_charges_e": {"Br85": 0.0, "Br86": 0.0}, "homo_lumo_gap_eV": {"r²SCAN+rVV10": 2.64, "HSE06-D3(BJ)": 3.7}}, {"state": "the adsorbed complex", "is": "a minimum off the path, the lowest that was found with the gas whole, which may lie at another site", "energy_eV": -0.3, "lengths_Å": {"Br85–Br86": 2.34, "Br85–H80": 2.16, "Br85–Si56": 3.31}, "stiff_vibrations_per_cm": [1928, 2151, 2159, 2163], "bonded_neighbours_Å": {"Si56": "H80 1.52, Si53 2.34, Si49 2.34, Si38 2.35", "H80": "Si56 1.52", "Br85": "Br86 2.34", "Br86": "Br85 2.34"}, "hirshfeld_charges_e": {"Si56": 0.06, "H80": -0.07, "Br85": 0.04, "Br86": -0.07}, "gap_eV": {"r²SCAN+rVV10": 1.4, "HSE06-D3(BJ)": 1.97}, "dipole_e_Å": -0.29}, {"state": "the surface after the step", "is": "a minimum", "energy_eV": -1.19, "lengths_Å": {"Si49–Br85": 2.24, "Si58–Br86": 2.24, "Br85–Br86": 3.39, "Si49–Si58": 3.97}, "stiff_vibrations_per_cm": [2183, 2184, 2211, 2212], "bonded_neighbours_Å": {"Si49": "H73 1.48, Br85 2.24, Si56 2.34, Si46 2.36", "Si58": "H82 1.48, Br86 2.24, Si51 2.34, Si40 2.36", "Br85": "Si49 2.24", "Br86": "Si58 2.24"}, "hirshfeld_charges_e": {"Si49": 0.12, "Si58": 0.12, "Br85": -0.04, "Br86": -0.04}, "gap_eV": {"r²SCAN+rVV10": 2.03, "HSE06-D3(BJ)": 2.46}, "band_edges_from_the_vacuum_eV": {"r²SCAN+rVV10": {"highest_filled": -5.53, "lowest_empty": -3.51}, "HSE06-D3(BJ)": {"highest_filled": -5.78, "lowest_empty": -3.33}}, "dipole_e_Å": -0.18}]}, "structures": {"about": "Positions in Å of the reacting groups and the atoms that hold them, with the vacuum along +z. The minima and saddles are r²SCAN+rVV10's. The slab is periodic in its plane, so two bonded atoms may be printed a cell apart.", "the surface before the step": "Si40 7.69 6.80 12.96; Si46 5.77 2.72 12.96; Si49 5.77 4.09 14.87; Si51 9.61 4.09 14.87; Si56 3.84 5.43 14.87; Si58 7.69 5.43 14.87; H73 5.77 3.22 16.08; H82 7.69 6.30 16.08", "the surface after the step": "Si40 7.69 6.84 12.96; Si46 5.76 2.67 12.96; Si49 5.15 3.56 15.05; Si51 9.63 4.03 14.92; Si56 3.82 5.48 14.92; Si58 8.31 5.95 15.05; H73 4.05 2.62 15.39; H82 9.40 6.90 15.39; Br85 6.46 3.08 16.80; Br86 6.99 6.43 16.80"}, "run_times": ["search for the step's paths with the learned potential PET-MAD and D3(BJ), 2 runs (86 atoms): 1,276 to 4,468 s each on 16 vCPUs (AMD EPYC, Intel Xeon).", "starts for a second search with the learned potential PET-MAD and D3(BJ), 2 runs (86 atoms): 156 to 175 s each on 8 vCPUs (AMD EPYC).", "searches for saddles and their ends with a learned potential, and not DFT, 2 runs (86 atoms): 131 to 230 s each on one shared H100.", "single points on a second search's paths with the learned potential PET-MAD and D3(BJ), 2 runs (86 atoms): 33 to 37 s each on 4 vCPUs (AMD EPYC).", "r²SCAN+rVV10 relaxation in VASP, with the learned potential PET-MAD choosing the steps, 10 runs (84 to 86 atoms): 313 to 1,725 s each on 32 vCPUs (AMD EPYC).", "r²SCAN+rVV10 single point in VASP, after a rough start in RPBE, 14 runs (84 to 86 atoms): 225 to 4,034 s each on 32 vCPUs (AMD EPYC, Intel Xeon).", "r²SCAN+rVV10 relaxation of a molecule in VASP, with the learned potential PET-MAD choosing the steps (2 atoms): 223 s on 8 vCPUs (AMD EPYC).", "r²SCAN+rVV10 single point of a molecule in VASP, after a rough start in RPBE (2 atoms): 199 s on 8 vCPUs (AMD EPYC).", "r²SCAN+rVV10 search for saddles and their ends in VASP, with the learned potential PET-MAD choosing the steps, 2 runs (86 atoms): 72,216 to 76,849 s each on 32 vCPUs (AMD EPYC).", "search for the lowest product with the learned potential PET-MAD and D3(BJ) (86 atoms): 149 s on 16 vCPUs (Intel Xeon).", "rev-vdW-DF2 single point of a molecule in VASP, after a rough start in RPBE (2 atoms): 129 s on 8 vCPUs (Intel Xeon).", "RPBE single point of a molecule in VASP, after a rough start in RPBE (2 atoms): 41 s on 8 vCPUs (AMD EPYC).", "HSE06-D3(BJ) single point of a molecule in VASP, after a rough start in RPBE (2 atoms): 54 s on 8 vCPUs (Intel Xeon).", "rev-vdW-DF2 single point in VASP, after a rough start in RPBE, 7 runs (84 to 86 atoms): 163 to 1,052 s each on 16 vCPUs (AMD EPYC, Intel Xeon).", "RPBE single point in VASP, after a rough start in RPBE, 7 runs (84 to 86 atoms): 140 to 520 s each on 16 vCPUs (AMD EPYC, Intel Xeon).", "HSE06-D3(BJ) single point in VASP, after a rough start in RPBE, 7 runs (84 to 86 atoms): 573 to 4,494 s each on 32 vCPUs (AMD EPYC, Intel Xeon).", "r²SCAN+rVV10 force constants by finite differences in VASP, 7 runs (84 to 86 atoms): 4,922 to 7,048 s each on 32 vCPUs (AMD EPYC, Intel Xeon).", "r²SCAN+rVV10 force constants by finite differences in VASP (2 atoms): 281 s on 8 vCPUs (AMD EPYC).", "search for open lines to the bond with the learned potential PET-MAD and D3(BJ) (86 atoms): 365 s on 16 vCPUs (AMD EPYC).", "r²SCAN+rVV10 search for a direct attack in VASP, with the learned potential PET-MAD choosing the steps, 2 runs (86 atoms): 2,534 to 3,988 s each on 32 vCPUs (AMD EPYC, Intel Xeon).", "search for an intact product with the learned potential PET-MAD and D3(BJ) (86 atoms): 283 s on 16 vCPUs (Intel Xeon)."]}